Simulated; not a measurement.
{"formula": "Ca2Au3Sb", "space_group": "Pmm2", "property": "relaxed structure and formation energy", "method": {"name": "r²SCAN", "program": "dft", "known_error": "On alloys and other crystals with few anions or none in our tests, it missed measured formation enthalpies by 0.05 eV per atom and volumes by 1.5% on average. Its competing phases and elements may have used any of our builds. Put on one zero, their energies agreed within 0.13 meV per atom in nine of ten, but about one magnetic run in fifty ended in another state."}, "notes": ["A learned potential took the relaxation's first steps, and DFT finished it. No distortion of lower symmetry was looked for, except any that an order of spins or orbitals brings, so the crystal may be unstable against one.", "The values with spin–orbit coupling rest on a further run, with no atom moved. All the others leave it out.", "The hull is built from a list of measured and predicted phases of these elements, in the same method. Most of those were relaxed by a learned potential and then loosely by DFT, which in a few left the potential's cell as it was.", "In our tests the cohesive energies of 22 transition metals missed by 0.4 eV per atom on average, and a compound carries its elements' errors in proportion.", "The states at the Fermi level are averaged over about 0.1 eV.", "A label such as Ca1 counts that element's sites, in the structure's order.", "The formation energy is relative to fcc Ca, fcc Au and rhombohedral Sb."], "structure": {"cell": {"a": 3.555, "b": 4.639, "c": 8.463}, "sites": [["Ca", "1a", 0, 0, 0], ["Ca", "1b", 0, 0.5, 0.4511], ["Au", "1c", 0.5, 0, 0.3106], ["Au", "1c", 0.5, 0, 0.6337], ["Au", "1d", 0.5, 0.5, 0.1351], ["Sb", "1d", 0.5, 0.5, 0.8035]], "relaxed_in": "r²SCAN", "before_relaxation": {"source": "a calculated one, made by putting other elements into a structure from the Materials Project or the Crystallography Open Database and relaxing it with the learned potential PET-OMat", "space_group": "Pmm2", "cell": {"a": 3.669, "b": 4.682, "c": 8.413}, "sites": [["Ca", "1a", 0, 0, 0], ["Ca", "1b", 0, 0.5, 0.4511], ["Au", "1c", 0.5, 0, 0.3116], ["Au", "1c", 0.5, 0, 0.6381], ["Au", "1d", 0.5, 0.5, 0.1347], ["Sb", "1d", 0.5, 0.5, 0.8029]]}}, "values": {"formation_energy_eV_per_atom": -0.793, "energy_above_hull_meV_per_atom": 50, "cohesive_energy_eV_per_atom": 3.62, "band_gap_eV": 0.0, "states_at_fermi_level_per_eV_per_atom": 0.35, "unenhanced_sommerfeld_coefficient_mJ_per_K2_per_mol_of_atoms": 0.82, "density_g_per_cm3": 9.43, "volume_Å3_per_atom": 23.26, "magnetic_order": "none", "formation_energy_with_spin_orbit_eV_per_atom": -0.797, "band_gap_with_spin_orbit_eV": 0.0, "states_at_fermi_level_with_spin_orbit_per_eV_per_atom": 0.35, "dimensions_of_bonding": 3, "is_polar": true, "nearest_neighbours_Å": {"Au–Au": 2.73, "Au–Sb": 2.73, "Ca–Au": 3.14}, "neighbours": {"Ca1": "8 Au (4 at 3.14, 2 at 3.17 and 2 at 3.57 Å), 4 Sb at 3.36 Å and 2 Ca at 3.55 Å", "Ca2": "10 Au (4 at 3.15, 2 at 3.21 and 4 at 3.31 Å), 2 Sb at 3.47 Å and 2 Ca at 3.55 Å", "Au1": "5 Au (1 at 2.73, 2 at 2.75 and 2 at 3.55 Å) and 6 Ca (4 at 3.15 and 2 at 3.17 Å)", "Au2": "2 Sb at 2.73 Å, 1 Au at 2.73 Å and 6 Ca (4 at 3.31 and 2 at 3.57 Å) [2 more Au at 3.55 Å]", "Au3": "4 Au (2 at 2.75 and 2 at 3.55 Å), 1 Sb at 2.81 Å and 6 Ca (4 at 3.14 and 2 at 3.21 Å)", "Sb": "3 Au (2 at 2.73 and 1 at 2.81 Å) and 6 Ca (4 at 3.36 and 2 at 3.47 Å)"}, "shortest_distances_of_other_pairs_Å": {"Sb–Sb": 3.55}, "lowest_mixture_of_other_formulas": [{"formula": "CaAu2", "space_group": "Imma", "share_of_atoms": 0.5, "formation_energy_eV_per_atom": -0.763, "structure_is_from": "the Materials Project"}, {"formula": "CaAuSb", "space_group": "P6_3mc", "share_of_atoms": 0.5, "formation_energy_eV_per_atom": -0.924, "structure_is_from": "OQMD"}], "energy_above_that_mixture_meV_per_atom": 50}, "notes_on_the_results": {"notes": ["Another structure of this formula, one from Alexandria in space group Fmmm, lies 10 meV per atom below the crystal. That structure has a formation energy of −0.803 eV per atom and 24.2 Å³ per atom, and is listed with 12 atoms in its primitive cell. On its own mesh of k-points, that structure's gap is zero in r²SCAN.", "No lower state came from starting with parallel spins."]}, "run_times": {"relaxation_and_ground_state": ["r²SCAN single point, 5 runs (6 atoms): from 7 s (210 k-points, light settings) to 59 s (630 k-points) on 4 vCPUs, summing to 1.9 min.", "r²SCAN relaxation, 2 runs (6 atoms): 29 s (240 k-points, 5 steps) and 55 s (630 k-points, 6 steps) on 4 vCPUs (Intel Xeon 6975P-C).", "r²SCAN single point with band energies (6 atoms, 336 k-points, bands at 282 k-points): 49 s on 4 vCPUs (Intel Xeon Platinum 8375C).", "r²SCAN single point with density of states (6 atoms, 128 k-points, 1,024-point k-mesh for the density of states): 89 s on 4 vCPUs (AMD EPYC 7R43).", "r²SCAN+SOC single point with density of states (6 atoms, 128 k-points, 1,024-point k-mesh for the density of states): 97 s on 4 vCPUs (Intel Xeon 6975P-C).", "Together these used 29 vCPU-minutes."]}}